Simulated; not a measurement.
{"formula": "Y8Ge5As", "space_group": "I-4", "property": "relaxed structure and formation energy", "method": {"name": "r²SCAN", "program": "dft", "known_error": "On alloys and other crystals with few anions or none in our tests, it missed measured formation enthalpies by 0.05 eV per atom and volumes by 1.5% on average. Its competing phases and elements may have used any of our builds. Put on one zero, their energies agreed within 0.13 meV per atom in nine of ten, but about one magnetic run in fifty ended in another state."}, "notes": ["A learned potential took the relaxation's first steps, and DFT finished it. No distortion of lower symmetry was looked for, except any that an order of spins or orbitals brings, so the crystal may be unstable against one.", "The hull is built from a list of measured and predicted phases of these elements, in the same method. Most of those were relaxed by a learned potential and then loosely by DFT, which in a few left the potential's cell as it was.", "In our tests the cohesive energies of 22 transition metals missed by 0.4 eV per atom on average, and a compound carries its elements' errors in proportion.", "The states at the Fermi level are averaged over about 0.1 eV.", "A label such as Y1 counts that element's sites, in the structure's order.", "Our list of phases has no other structure of this formula, so none was compared."], "caution": "Some of these results are doubtful; see the notes after them.", "structure": {"cell": {"a": 8.82, "c": 8.83}, "sites": [["Y", "8g", 0.0657, 0.1842, 0.3094], ["Y", "8g", 0.0664, 0.3146, 0.9388], ["Ge", "2a", 0, 0, 0], ["Ge", "8g", 0.1257, 0.2498, 0.6241], ["As", "2c", 0, 0.5, 0.25]], "relaxed_in": "r²SCAN", "before_relaxation": {"source": "a calculated one from the Alexandria database", "space_group": "I-4", "cell": {"a": 8.838, "c": 8.848}, "sites": [["Y", "8g", 0.0662, 0.1841, 0.3087], ["Y", "8g", 0.067, 0.3155, 0.9396], ["Ge", "2a", 0, 0, 0], ["Ge", "8g", 0.1254, 0.2498, 0.6242], ["As", "2c", 0, 0.5, 0.25]]}}, "values": {"formation_energy_eV_per_atom": -1.084, "energy_above_hull_meV_per_atom": 27, "cohesive_energy_eV_per_atom": 5.03, "band_gap_eV": 0.0, "states_at_fermi_level_per_eV_per_atom": 0.73, "unenhanced_sommerfeld_coefficient_mJ_per_K2_per_mol_of_atoms": 1.72, "density_g_per_cm3": 5.56, "volume_Å3_per_atom": 24.53, "magnetic_order": "ferromagnetic", "kind_of_order_is_decided_in_this_method": false, "net_moment_μB_per_formula_unit": 0.48, "dimensions_of_bonding": 3, "is_polar": false, "nearest_neighbours_Å": {"Y–Ge": 2.88, "Y–As": 2.89}, "neighbours": {"Y1": "5 Ge (2 at 2.89 and 3 at 3.23 Å), 1 As at 2.89 Å and 3 Y (1 at 3.44, 1 at 3.45 and 1 at 3.47 Å)", "Y2": "5 Ge at 2.88 to 3.24 Å, 1 As at 3.25 Å and 3 Y (1 at 3.44 and 2 at 3.47 Å)", "Ge1": "8 Y (4 at 2.89 and 4 at 3.23 Å)", "Ge2": "8 Y at 2.88 to 3.24 Å", "As": "8 Y (4 at 2.89 and 4 at 3.25 Å)"}, "lowest_mixture_of_other_formulas": [{"formula": "Y4Ge3", "space_group": "I-43d", "share_of_atoms": 0.667, "formation_energy_eV_per_atom": -1.013, "structure_is_by_analogy": true}, {"formula": "Y5Ge3", "space_group": "P6_3/mcm", "share_of_atoms": 0.191, "formation_energy_eV_per_atom": -0.927, "structure_is_from": "the Materials Project"}, {"formula": "YAs", "space_group": "Fm-3m", "share_of_atoms": 0.143, "formation_energy_eV_per_atom": -1.816, "structure_is_from": "the Materials Project"}], "energy_above_that_mixture_meV_per_atom": 27}, "notes_on_the_results": {"notes": ["The formation energy is relative to hcp Y (ferromagnetic in r²SCAN, unlike the real metal; the moments lower that metal by about 40 meV per Y atom), diamond Ge and black As (not its usual form).", "The relaxed crystal is itself among the listed phases, one from Alexandria.", "The magnetic order is undecided, since no order with opposed spins was tried. DFT often gives a metal weak moments that the real one lacks, so this one's may not be real."]}, "run_times": {"relaxation_and_ground_state": ["The learned potential PET-MAD, first guess at the structure, which DFT may not use (14 atoms): 11 s on 4 vCPUs (AMD EPYC).", "r²SCAN single point, 5 runs (14 atoms): from 13 s (96 k-points, light settings) to 52 s (96 k-points, spin-polarised, light settings) on 4 vCPUs (AMD EPYC), summing to 2.7 min.", "r²SCAN single point (14 atoms, 256 k-points, spin-polarised): 36 s on 16 vCPUs (AMD EPYC).", "r²SCAN relaxation (14 atoms, 108 k-points, spin-polarised, 4 steps): 25 s on 16 vCPUs (AMD EPYC).", "r²SCAN single point with band energies (14 atoms, 256 k-points, bands at 128 k-points, spin-polarised): 69 s on 16 vCPUs (AMD EPYC).", "Together these used 46 vCPU-minutes."]}}